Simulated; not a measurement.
{"formula": "MoCo2Ge3", "space_group": "Pmc2_1", "property": "electric field gradients and quadrupole couplings", "method": {"name": "r²SCAN", "program": "dft", "known_error": "In our tests on 74 crystals, none a known magnet or with a U, 83 quadrupole couplings lay typically 10% from the measured ones, but small ones can be far off, and in four salts with nearly degenerate d orbitals Fe's Mössbauer splittings were mostly 1.6 to 3 times too large."}, "notes": ["The gradients are for atoms at rest. Vzz is the tensor's principal value of largest size. A coupling is the size of eQVzz/h, for the isotope's tabulated quadrupole moment Q (Stone, IAEA, INDC(NDS)-0833, 2021). A site's number counts its element's sites in the structure's order.", "The gradients are those of the magnetic state, whose order, uneven filling of the orbitals or slight distortion can give a site a gradient or an asymmetry that the structure's symmetry forbids. Where it makes a site's atoms differ, the largest is given. An NQR line leaves out the hyperfine field of that order, which would split it.", "The remaining notes are on the crystal's structure and ground state.", "r²SCAN puts the magnetic metals Cr, Fe and Co too low in energy beside many of their compounds, so one that has been made can seem unstable, most of all where that element is among its competing phases.", "r²SCAN can give a metal moments that are too large, or that the real one lacks, and can choose the wrong order."], "caution": "Some of these results are doubtful; see the notes after them.", "structure": {"cell": {"a": 3.374, "b": 9.186, "c": 5.494}, "sites": [["Mo", "2a", 0, 0.1043, 0], ["Co", "2a", 0, 0.2226, 0.4877], ["Co", "2b", 0.5, 0.4656, 0.5052], ["Ge", "2a", 0, 0.387, 0.8112], ["Ge", "2b", 0.5, 0.0772, 0.6595], ["Ge", "2b", 0.5, 0.2905, 0.189]], "relaxed_in": "r²SCAN", "starting_structure": "a calculated one from the Alexandria database"}, "values": {"sites": {"Mo": {"Vzz_1e21_V_per_m2": 3.73, "asymmetry": 0.01, "isotope": "95Mo", "quadrupole_coupling_size_MHz": 1.98, "highest_NQR_line_MHz": 0.595}, "Co1": {"Vzz_1e21_V_per_m2": 3.46, "asymmetry": 0.85, "Vzz_axis": "along a", "isotope": "59Co", "quadrupole_coupling_size_MHz": 35.1, "highest_NQR_line_MHz": 6.93}, "Co2": {"Vzz_1e21_V_per_m2": 6.51, "asymmetry": 0.69, "Vzz_axis": "along a", "isotope": "59Co", "quadrupole_coupling_size_MHz": 66.1, "highest_NQR_line_MHz": 13.5}, "Ge1": {"Vzz_1e21_V_per_m2": -7.97, "asymmetry": 0.06, "isotope": "73Ge", "quadrupole_coupling_size_MHz": 37.7, "highest_NQR_line_MHz": 6.29}, "Ge2": {"Vzz_1e21_V_per_m2": -7.99, "asymmetry": 0.94, "isotope": "73Ge", "quadrupole_coupling_size_MHz": 37.9, "highest_NQR_line_MHz": 5.84}, "Ge3": {"Vzz_1e21_V_per_m2": -8.49, "asymmetry": 0.22, "isotope": "73Ge", "quadrupole_coupling_size_MHz": 40.2, "highest_NQR_line_MHz": 6.68}}}, "ground_state": {"method": "r²SCAN", "program": "dft", "energy_above_hull_meV_per_atom": 89, "magnetic_order": "antiferromagnetic", "kind_of_order_is_decided_in_this_method": false}, "notes_on_the_results": {"notes": ["By Löwdin's projections, Co1's d orbitals hold 7.88 electrons, and dxy + dx²−y² − (dxz + dyz)/2 − dz² is +0.04, with z along the axis of Vzz; Co2's d orbitals hold 7.89 electrons, and dxy + dx²−y² − (dxz + dyz)/2 − dz² is +0.14, with z along the axis of Vzz. These counts move charge from anions to cations, so they compare only between sites with like neighbours, and to about 0.03 electron. A positive imbalance makes Vzz more positive, but uneven p orbitals, which aren't counted, often outweigh it.", "At Mo, Ge1, Ge2 and Ge3, a coarser mesh of k-points may change the gradient by up to a quarter, or by 0.04 × 10²¹ V/m² where it is small.", "Where the asymmetry is near 1, Vzz's sign and axis say little.", "The remaining notes are on the crystal's structure and ground state.", "The magnetic order is undecided, since the lowest states are too close to rank with confidence.", "Against the structure on which the magnetic orders were first compared, the lowest one's relaxation strains the crystal by up to 2.6% and shifts atoms by up to 0.07 Å."]}, "run_times": {"this_property": ["r²SCAN single point with electric field gradients, 2 runs (24 atoms, spin-polarised): 3.2 min (264 k-points) and 15 min (576 k-points) on 16 vCPUs.", "r²SCAN single point (24 atoms, 264 k-points, spin-polarised): 6.6 min on 16 vCPUs (Intel Xeon).", "Together these used 6.6 vCPU-hours."]}}